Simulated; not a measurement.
{"material": "amorphous SiO₂/largely crystalline HfO₂ with an oxide layer of 75% Zr and 25% Al", "family": "dipole layers between amorphous silica and largely crystalline hafnia", "design": {"dopant": "Zr", "codopant": "Al", "share": 25}, "added_cations_1e14_per_cm2": {"Al": 1.81, "Zr": 5.44}, "method": "Learned potentials made this structure. NEP89 quenched the two films, and PET-MAD relaxed them, and then, with every mass set to 25 u, melted the middle of the stack at 5000 K, held it at 3200 K for 4.5 ps, cooled it to 1400 K in 9 ps and then to 100 K, and relaxed it. r²SCAN at 500 eV (PAW, Γ point, dipole correction) then relaxed it for up to 12 steps, towards 0.12 eV/Å. Atoms tagged 0 stayed where the potentials put them, and those tagged 2 moved as one body. The undoped stacks' and crystalline oxides' values were calculated beforehand in the DFT code, with the same PAW files. A threshold shift is the vacuum step of a blank, which is the same stack with a layer of HfO₂, less this stack's.", "check_against_measurements": "This method missed its check: for six elements, differences between mean shifts were 0.32 V off, where 0.25 was allowed and predicting no change gives 0.44. That supports a large change's direction, and not its size. The other quantities are unchecked. Measured with Al alone, in other stacks: +40 mV for each 10¹⁴/cm² (Suarez-Segovia et al., IEEE Electron Device Letters), and +0.12 V for 0.56 nm of its oxide (Zheng et al., IEEE Transactions on Electron Devices, 2022). No measured shift was compared for Zr.", "limits": "There is no silicon channel, gate metal or fixed charge, and the layer was put at the interface by hand. The potentials have no explicit long-range electrostatics. PET-MAD's energies favour large dipoles more than r²SCAN's do, so it probably exaggerates differences between layers. The slab's free faces can set its gap. The melt's height is fixed by an assumed volume for each oxide, which the added thickness mostly repeats.", "note": "This is one small glass. Its step scatters from glass to glass by 0.6 to 1.2 V, depending on the layer, so only the mean of many is a prediction. A state's shares are as the DFT code divides it among the atoms, and another division would give other shares.", "zero_of_the_shifts": "The blank only adds HfO₂ to HfO₂, which should shift nothing, yet its vacuum step lies 0.26 ± 0.05 V from that of the stack with no layer, for an unknown cause. So the zero of these shifts is unsure by about that much, and those from the blank were mostly more negative than the measured ones. This layer's mean shift is negative from the blank and positive from the stack with no layer, so the calculation doesn't show which way it moves a threshold.", "threshold_shift_of_all_cells_V": {"mean": -0.049, "standard_error": 0.066, "cells": 128, "mean_from_the_stack_with_no_layer": 0.216}, "r2SCAN": {"vacuum_step_hafnia_less_silica_eV": -2.241, "slab_gap_eV": 3.706, "highest_filled_state_shares": {"Si": 0.08, "O": 0.92, "Hf": 0.0, "Zr": 0.0, "Al": 0.0}, "lowest_empty_state_shares": {"Si": 0.0, "O": 0.4, "Hf": 0.58, "Zr": 0.02, "Al": 0.0}, "threshold_shift_V": -0.064, "largest_force_left_eV_per_angstrom": 0.107, "dopants": {"Al": {"effective_coordination_number": 4.4, "oxygen_bond_angstrom": 1.811, "share_of_its_oxygens_on_Si": 0.67, "share_of_its_oxygens_on_Hf": 0.22}, "Zr": {"effective_coordination_number": 5.25, "oxygen_bond_angstrom": 2.095, "share_of_its_oxygens_on_Si": 0.36, "share_of_its_oxygens_on_Hf": 0.57}}, "Si_O_Si_bridges": 40, "oxygens_on_one_Si": 15, "O_O_bonds": 0}, "structure_from_the_learned_potentials": {"cell_angstrom": [10.5, 10.5, 29.0], "elements": "Si O Si Si Si O O Si O O Si O O O O O Si O Si O O O O Si O Si Si O O O O Si O O O Si Si Si O O O Si Si Si Si O Si O O O O O O Si O O Si O O O O O O O O O Si O O Si O O Hf Hf O O O O Hf O Hf O O O O O O O Hf O O O O Hf Hf O O O Hf Hf O O Hf Hf O O O Hf O O O O O O O Hf Hf O Hf O O O O O O O O Hf O Hf O Hf Hf O O Hf O Hf O Hf O Hf Hf O Zr O O O O Al O Zr Al O O O Zr Zr Zr O O O O O O Zr O", "tags": "00010100000110000111010101100011010000111011011010101100001101001110101121222121112211121121222212212221221122112221221111221112121121122122111111111111111111111111111", "positions_angstrom": [[4.517, 4.554, 6.17], [3.075, 4.313, 6.864], [4.161, 9.939, 6.188], [0.67, 10.182, 14.564], [8.043, 7.101, 6.253], [4.254, 0.445, 10.182], [4.951, 3.144, 5.514], [3.866, 0.668, 8.668], [1.1, 3.578, 8.531], [8.564, 9.489, 8.619], [5.426, 1.963, 6.531], [0.098, 9.984, 10.377], [9.864, 1.43, 11.85], [9.339, 2.092, 8.259], [1.422, 2.11, 6.423], [8.844, 5.83, 5.657], [1.598, 0.598, 7.004], [10.012, 9.518, 15.544], [3.645, 0.799, 11.64], [8.451, 8.571, 11.138], [9.036, 8.365, 6.315], [5.67, 4.436, 11.462], [6.899, 2.22, 7.097], [8.686, 7.343, 12.198], [2.257, 0.732, 8.482], [6.128, 5.962, 11.2], [9.426, 8.968, 9.904], [7.51, 6.721, 7.751], [4.508, 1.939, 7.885], [8.569, 0.456, 6.362], [1.755, 5.85, 10.234], [0.494, 6.63, 10.514], [5.689, 4.797, 7.277], [3.623, 5.559, 13.427], [2.621, 10.382, 5.968], [6.006, 6.187, 8.05], [9.541, 4.578, 6.372], [8.461, 1.982, 6.878], [5.267, 7.043, 12.038], [5.907, 6.188, 9.637], [10.245, 7.606, 9.466], [9.264, 9.726, 7.152], [5.857, 3.073, 12.298], [4.748, 6.698, 13.532], [1.624, 3.633, 6.978], [4.602, 2.107, 11.983], [0.565, 0.361, 11.665], [5.227, 0.574, 5.716], [7.658, 6.122, 11.785], [0.638, 4.596, 6.113], [9.603, 3.524, 13.382], [5.017, 7.252, 7.329], [2.024, 1.046, 11.446], [1.834, 5.857, 16.232], [9.304, 4.631, 8.006], [4.519, 5.859, 5.18], [5.155, 7.275, 5.702], [0.322, 10.137, 7.196], [0.537, 9.878, 12.962], [3.851, 10.129, 12.673], [6.736, 7.377, 5.318], [7.602, 2.283, 15.387], [4.384, 8.617, 5.281], [4.37, 9.854, 7.827], [10.176, 6.692, 11.898], [9.581, 3.588, 10.488], [9.152, 2.861, 11.932], [8.979, 3.137, 5.856], [0.681, 6.966, 16.048], [10.008, 3.449, 8.891], [5.643, 3.354, 13.899], [7.486, 2.74, 12.123], [3.696, 2.912, 22.3], [1.869, 6.436, 19.677], [8.939, 1.501, 21.815], [3.698, 1.54, 23.775], [1.949, 4.03, 21.998], [3.732, 0.107, 20.058], [0.197, 2.915, 22.296], [7.303, 0.065, 19.551], [5.531, 1.204, 19.718], [1.722, 5.184, 17.774], [5.445, 1.501, 21.814], [3.694, 6.8, 23.746], [8.918, 5.589, 15.069], [0.262, 0.045, 20.115], [7.098, 7.903, 19.923], [1.951, 9.287, 21.986], [5.384, 6.53, 19.724], [1.932, 2.71, 18.261], [7.197, 4.36, 23.819], [0.16, 7.87, 20.146], [3.693, 4.358, 23.82], [0.2, 8.17, 22.266], [5.445, 5.508, 23.384], [8.945, 4.027, 22.004], [5.234, 10.403, 18.0], [3.702, 9.596, 23.804], [8.949, 0.245, 23.392], [0.336, 9.212, 18.565], [5.444, 4.028, 22.008], [0.199, 4.36, 23.813], [7.199, 8.166, 22.271], [3.688, 3.768, 18.261], [0.196, 6.8, 23.738], [5.442, 6.755, 21.792], [3.796, 2.626, 20.03], [8.931, 6.587, 19.612], [5.454, 9.284, 21.989], [1.949, 6.76, 21.788], [2.021, 10.41, 18.176], [9.079, 8.123, 18.105], [7.194, 1.542, 23.776], [0.201, 9.598, 23.804], [0.198, 1.541, 23.766], [8.985, 1.232, 19.706], [3.701, 8.167, 22.268], [7.194, 6.8, 23.747], [7.202, 4.017, 18.464], [3.766, 7.896, 20.177], [0.177, 5.355, 19.807], [8.905, 5.167, 18.106], [8.941, 6.756, 21.789], [7.203, 9.597, 23.81], [1.991, 7.912, 18.299], [3.551, 5.332, 19.729], [2.088, 2.7, 13.786], [1.948, 5.508, 23.377], [9.715, 0.316, 17.95], [7.194, 2.914, 22.301], [0.112, 2.627, 20.039], [7.019, 9.082, 18.005], [8.946, 5.508, 23.379], [8.687, 2.554, 18.125], [7.188, 2.618, 20.186], [5.452, 0.246, 23.393], [1.952, 1.504, 21.813], [9.165, 1.24, 16.254], [8.949, 9.285, 21.987], [1.952, 0.246, 23.39], [7.397, 0.107, 16.665], [1.96, 1.285, 19.709], [3.626, 9.217, 18.606], [1.571, 4.63, 15.188], [0.058, 3.815, 18.248], [6.013, 5.969, 14.389], [4.094, 3.144, 16.297], [5.62, 2.529, 18.155], [3.488, 6.024, 16.2], [3.763, 9.647, 14.32], [4.433, 7.989, 14.46], [9.192, 7.466, 15.598], [0.539, 3.118, 14.596], [10.26, 3.093, 16.282], [6.82, 4.588, 16.419], [7.216, 7.635, 16.458], [3.457, 3.849, 14.447], [7.6, 4.258, 14.618], [5.792, 1.488, 16.211], [7.172, 5.398, 19.944], [5.208, 7.819, 18.017], [4.778, 0.309, 15.188], [0.126, 1.243, 14.771], [2.156, 9.815, 15.013], [5.381, 5.187, 18.156], [5.579, 6.354, 16.361], [8.625, 7.855, 13.704]]}, "structure_after_r2SCAN": {"cell_angstrom": [10.5, 10.5, 29.0], "elements": "Si O Si Si Si O O Si O O Si O O O O O Si O Si O O O O Si O Si Si O O O O Si O O O Si Si Si O O O Si Si Si Si O Si O O O O O O Si O O Si O O O O O O O O O Si O O Si O O Hf Hf O O O O Hf O Hf O O O O O O O Hf O O O O Hf Hf O O O Hf Hf O O Hf Hf O O O Hf O O O O O O O Hf Hf O Hf O O O O O O O O Hf O Hf O Hf Hf O O Hf O Hf O Hf O Hf Hf O Zr O O O O Al O Zr Al O O O Zr Zr Zr O O O O O O Zr O", "tags": "00010100000110000111010101100011010000111011011010101100001101001110101121222121112211121121222212212221221122112221221111221112121121122122111111111111111111111111111", "positions_angstrom": [[4.517, 4.554, 6.17], [3.075, 4.313, 6.864], [4.161, 9.939, 6.188], [0.662, 10.407, 14.579], [8.043, 7.101, 6.253], [4.228, 0.457, 10.187], [4.951, 3.144, 5.514], [3.866, 0.668, 8.668], [1.1, 3.578, 8.531], [8.564, 9.489, 8.619], [5.426, 1.963, 6.531], [0.018, 10.077, 10.412], [9.786, 1.53, 11.892], [9.339, 2.092, 8.259], [1.422, 2.11, 6.423], [8.844, 5.83, 5.657], [1.598, 0.598, 7.004], [10.005, 9.739, 15.553], [3.563, 0.903, 11.589], [8.389, 8.564, 11.065], [9.036, 8.365, 6.315], [5.569, 4.598, 11.618], [6.899, 2.22, 7.097], [8.65, 7.442, 12.213], [2.257, 0.732, 8.482], [6.098, 6.074, 11.226], [9.428, 8.998, 9.902], [7.51, 6.721, 7.751], [4.508, 1.939, 7.885], [8.569, 0.456, 6.362], [1.686, 5.761, 10.354], [0.491, 6.655, 10.578], [5.689, 4.797, 7.277], [3.446, 5.936, 13.257], [2.621, 10.382, 5.968], [6.006, 6.187, 8.05], [9.541, 4.578, 6.372], [8.461, 1.982, 6.878], [5.252, 7.268, 11.919], [5.948, 6.159, 9.646], [10.328, 7.673, 9.513], [9.264, 9.726, 7.152], [5.77, 3.149, 12.291], [4.654, 6.977, 13.397], [1.624, 3.633, 6.978], [4.536, 2.216, 11.881], [0.503, 0.478, 11.668], [5.227, 0.574, 5.716], [7.602, 6.178, 11.925], [0.638, 4.596, 6.113], [9.514, 3.734, 13.289], [5.017, 7.252, 7.329], [1.95, 1.17, 11.385], [1.727, 6.127, 16.07], [9.304, 4.631, 8.006], [4.519, 5.859, 5.18], [5.155, 7.275, 5.702], [0.322, 10.137, 7.196], [0.533, 10.039, 12.991], [3.75, 10.258, 12.65], [6.736, 7.377, 5.318], [7.612, 2.633, 15.14], [4.384, 8.617, 5.281], [4.37, 9.854, 7.827], [10.127, 6.772, 11.935], [9.534, 3.636, 10.461], [9.077, 2.965, 11.899], [8.979, 3.137, 5.856], [0.599, 7.243, 15.874], [10.008, 3.449, 8.891], [5.495, 3.374, 13.906], [7.399, 2.859, 12.081], [3.549, 3.228, 22.11], [1.727, 6.748, 19.494], [8.792, 1.817, 21.624], [3.551, 1.855, 23.584], [1.801, 4.346, 21.807], [3.55, 0.425, 19.887], [0.05, 3.231, 22.105], [7.166, 0.375, 19.39], [5.38, 1.499, 19.516], [1.591, 5.478, 17.607], [5.297, 1.817, 21.624], [3.546, 7.115, 23.555], [8.846, 5.846, 15.005], [0.118, 0.356, 19.935], [6.962, 8.216, 19.703], [1.804, 9.602, 21.796], [5.253, 6.848, 19.524], [1.802, 3.022, 18.111], [7.049, 4.676, 23.628], [0.004, 8.189, 19.959], [3.546, 4.673, 23.63], [0.052, 8.485, 22.076], [5.297, 5.824, 23.193], [8.798, 4.342, 21.813], [5.102, 10.614, 17.939], [3.555, 9.911, 23.614], [8.802, 0.561, 23.201], [0.184, 9.513, 18.365], [5.297, 4.343, 21.818], [0.051, 4.676, 23.622], [7.052, 8.482, 22.08], [3.555, 4.073, 18.089], [0.048, 7.115, 23.548], [5.295, 7.07, 21.602], [3.696, 2.947, 19.839], [8.782, 6.892, 19.417], [5.306, 9.6, 21.798], [1.801, 7.075, 21.597], [1.858, 10.719, 17.996], [8.999, 8.343, 17.862], [7.046, 1.857, 23.585], [0.053, 9.913, 23.614], [0.051, 1.856, 23.575], [8.83, 1.533, 19.536], [3.553, 8.483, 22.077], [7.046, 7.116, 23.556], [7.065, 4.31, 18.281], [3.614, 8.202, 19.996], [0.038, 5.667, 19.634], [8.761, 5.462, 17.932], [8.793, 7.072, 21.598], [7.056, 9.912, 23.619], [1.836, 8.202, 18.111], [3.41, 5.646, 19.532], [1.99, 2.995, 13.628], [1.801, 5.824, 23.186], [9.492, 0.569, 17.814], [7.046, 3.229, 22.111], [-0.042, 2.942, 19.872], [6.825, 9.464, 17.782], [8.799, 5.823, 23.188], [8.565, 2.855, 17.944], [7.032, 2.932, 19.99], [5.304, 0.561, 23.202], [1.805, 1.819, 21.622], [9.038, 1.562, 16.134], [8.801, 9.6, 21.796], [1.804, 0.561, 23.2], [7.217, 0.526, 16.497], [1.802, 1.577, 19.529], [3.459, 9.516, 18.439], [1.443, 4.902, 15.03], [-0.073, 4.122, 18.099], [5.854, 6.126, 14.224], [3.929, 3.47, 16.105], [5.496, 2.796, 17.914], [3.373, 6.261, 16.017], [3.745, 9.893, 14.318], [4.454, 8.233, 14.416], [9.12, 7.748, 15.57], [0.458, 3.356, 14.488], [10.187, 3.377, 16.155], [6.676, 4.811, 16.223], [7.062, 7.936, 16.302], [3.305, 4.202, 14.264], [7.562, 4.602, 14.412], [5.672, 2.07, 15.825], [7.027, 5.708, 19.758], [5.022, 8.09, 17.811], [4.742, 0.613, 15.091], [0.108, 1.469, 14.734], [2.151, 10.048, 15.044], [5.261, 5.472, 17.984], [5.462, 6.638, 16.196], [8.572, 8.097, 13.659]]}, "run_times": ["melt and quench of 2 cells with the learned potential PET-MAD, 64 runs (167 atoms): 2,811 to 7,148 s each on 4 vCPUs (AMD EPYC, Intel Xeon).", "r²SCAN relaxation, 128 runs (167 atoms): 130 to 963 s each on 16 vCPUs (AMD EPYC, Intel Xeon).", "HSE06 single point, 4 runs (167 atoms): 444 to 1,041 s each on 16 vCPUs (AMD EPYC, Intel Xeon)."]}